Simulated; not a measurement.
{"formula": "Sr5Sb3F", "space_group": "I4/mcm", "property": "surface energy and band edges", "of": {"face": "(1 0 1)", "termination": "half a plane of Sr, with Sb at 1.18 Å beneath it as cut"}, "method": {"name": "r²SCAN+rVV10 on a slab, with HSE06 for the band edges that are marked so", "program": "dft", "known_error": "In our tests on ten faces, ionisation energies were on average 0.4 eV off in HSE06 and 0.8 in r²SCAN, and up to 1.1 and 1.7 too low (MgO), and seven faces' affinities 0.3 and 0.4 eV off on average, and up to 0.9 and 1.2; the surface energy is untested."}, "notes": ["The band edges are the crystal's own, and leave out the face's states in the gap.", "The cut leaves half of one plane on each side, and a face that ends in a whole plane can have very different values.", "The slab is bare and stoichiometric. A learned potential (PET-OMat) chose its cut and starting positions, from which r²SCAN+rVV10 relaxed it, with its middle held. A reconstruction may have been missed.", "The remaining notes are on the crystal's structure and ground state.", "Without spin–orbit coupling, a narrow gap in r²SCAN+rVV10 of a compound of Sb, Te, Hg or Tl can be too wide as well as too narrow.", "With spin–orbit coupling a gap in r²SCAN+rVV10 is usually too narrow, so it needn't be nearer the real one than the gap without."], "caution": "Some of these results are doubtful; see the notes after them.", "structure": {"cell": {"a": 8.93, "c": 14.608}, "sites": [["Sr", "4c", 0, 0, 0], ["Sr", "16l", 0.1497, 0.6497, 0.1412], ["Sb", "4a", 0, 0, 0.25], ["Sb", "8h", 0.3454, 0.8454, 0], ["F", "4b", 0, 0.5, 0.25]], "relaxed_in": "r²SCAN+rVV10", "starting_structure": "a guess, made by putting other elements into another crystal's structure, and relaxing or resizing it with learned potentials", "slab": {"atoms": 108, "thickness_A": 22.9, "surface_cell": {"a": 9.65, "b": 15.9, "gamma": 95.0}}}, "values": {"surface_energy_J_per_m2": 0.7, "ionisation_energy_eV": 2.24, "electron_affinity_eV": 1.28, "ionisation_energy_hse06_eV": 2.29, "electron_affinity_hse06_eV": 1.11, "gap_at_face_eV": 0.65, "empty_surface_states_below_conduction_bottom_eV": 0.31, "tensile_surface_stress_averaged_over_directions_N_per_m": 0.3, "outer_atoms_move_out_from_slab_middle_A": {"Sr": {"least": -0.52, "greatest": -0.28}}}, "ground_state": {"method": "r²SCAN+rVV10", "program": "dft", "energy_above_hull_meV_per_atom": 0, "magnetic_order": "none"}, "notes_on_the_results": {"notes": ["The cut breaks 15.7 Sr–Sb (3.22 to 3.75 Å) and 1.3 Sr–F (2.47 Å) bonds per nm², besides 9.2 Sr–Sr (3.78 to 3.98 Å) contacts, for the two new faces together.", "The values leave out spin–orbit coupling, which takes the crystal's gap from 0.96 to 0.79 eV, and can move both band edges.", "Another cut of this face, which the learned potential puts about as low or lower, wasn't calculated to the end or failed a check."]}, "run_times": {"this_property": ["The learned potential PET-OMat, first guess at the structure, which DFT may not use (18 atoms): 7 s on 4 vCPUs (AMD EPYC).", "The learned potential PET-OMat, screening and relaxations of candidate slabs, 3 runs (at most 128 atoms): from 42 s (1 face) to 8.1 min (13 faces) on 16 vCPUs (AMD EPYC), summing to 10 min.", "r²SCAN+rVV10 relaxation in a fixed cell, 10 runs (cell with vacuum): from 25 s (36 atoms, 9 k-points, 5 steps) to 6.3 min (108 atoms, 6 k-points, 7 steps) on 16 vCPUs, summing to 22 min.", "r²SCAN+rVV10 single point, 18 runs: from 13 s (36 atoms, 4 k-points, cell with vacuum) to 4.5 min (90 atoms, 30 k-points, cell with vacuum) on 16 vCPUs, summing to 23 min.", "r²SCAN+rVV10 single point, 2 runs (18 atoms): 26 s (80 k-points) and 31 s (72 k-points) on 4 vCPUs (AMD EPYC).", "r²SCAN+rVV10 single point with band energies, 5 runs (cell with vacuum): from 1.7 min (54 atoms, 16 k-points, bands at 20 k-points) to 8.8 min (108 atoms, 6 k-points, bands at 14 k-points) on 16 vCPUs, summing to 24 min.", "r²SCAN+rVV10 single point with band energies, 2 runs (18 atoms, bands at 1 k-point): 10 s (3×3×3 k-mesh) and 12 s (32 k-points) on 4 vCPUs (AMD EPYC).", "HSE06 single point with band energies (18 atoms, 3×3×3 k-mesh, bands at 4 k-points): 24 s on 16 vCPUs (AMD EPYC).", "HSE06 single point, 4 runs (4 k-points, cell with vacuum): from 60 s (36 atoms) to 7.6 min (72 atoms) on 16 vCPUs (AMD EPYC), summing to 15 min.", "Together these used 25 vCPU-hours.", "These runs were for 5 cuts of its faces together."]}}